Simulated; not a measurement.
{"formula": "Hf2CuAl", "space_group": "P4/mmm", "property": "plasma frequency and Fermi velocity", "method": {"name": "r²SCAN", "program": "The DFT code and BoltzTraP2 26.3.1", "known_error": "In our tests on 28 metals, its plasma frequencies missed the measured ones by 13% in the median and were mostly too high, most of all in the magnets Fe and FeSn, at 1.7 and 2.6 times the measured."}, "notes": ["BoltzTraP2 interpolated the bands from 252 irreducible k-points. The sums over the Fermi surface are at 300 K, without spin–orbit coupling. The plasma frequency is Drude's, unscreened. All electrons are taken to have one mean free path λ, which isn't calculated. Correlations that make electrons heavier are left out."], "values": {"plasma_frequency_eV": 4.18, "rms_fermi_velocity_1e5_m_per_s": 4.28, "resistivity_times_mean_free_path_1e-16_ohm_m2": 13.1, "lowest_plasma_frequency_eV": 3.48, "highest_plasma_frequency_eV": 4.49, "resistivity_times_mean_free_path_along_best_axis_1e-16_ohm_m2": 10.7, "resistivity_times_mean_free_path_along_worst_axis_1e-16_ohm_m2": 23.9}, "structure": {"cell": {"a": 3.026, "c": 7.64}, "sites": [["Hf", "2g", 0, 0, 0.236], ["Cu", "1c", 0.5, 0.5, 0], ["Al", "1d", 0.5, 0.5, 0.5]], "relaxed_in": "r²SCAN", "starting_structure": "a calculated one from the Alexandria database"}, "ground_state": {"method": "r²SCAN", "program": "dft", "energy_above_hull_meV_per_atom": 105, "magnetic_order": "none"}, "notes_on_the_results": {"notes": ["The plasma frequency is 4.49 eV in the ab plane and 3.48 along c, with a root mean square of 4.18. On their own k-mesh, these sums have 0.64 states per eV and atom at the Fermi level.", "The resistivity times λ is 10.7 × 10⁻¹⁶ Ω m² in the ab plane and 23.9 along c, with a harmonic mean of 13.1."]}, "run_times": {"this_property": ["r²SCAN single point with band energies, 3 runs (4 atoms, 648 k-points): from 10 s (bands at 105 k-points) to 24 s (bands at 320 k-points) on 4 vCPUs (Intel Xeon), summing to 44 s.", "BoltzTraP2, band interpolation and Boltzmann transport, 2 runs (4 atoms, 4 bands): 5 s (105 irreducible k-points) and 5 s (252 irreducible k-points) on 4 vCPUs (AMD EPYC).", "Together these used 3.6 vCPU-minutes."]}}